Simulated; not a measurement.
{"formula": "Ba12Pd5Au", "space_group": "C2/m", "property": "orbital make-up of the electronic states", "method": {"name": "r²SCAN+rVV10, with Löwdin's projections of the states", "program": "our DFT code", "known_error": "In our tests on 61 crystals, our DFT code and VASP agreed within 0.05 eV on a centre and 1 point on a share nine times in ten, but another choice of orbitals often changes a share by 10 to 60% of itself, and typically moves a centre by 0.1 eV, or by 0.3 for an early metal's d and 0.7 for a metal's p."}, "notes": ["Our DFT code projects the states on free atoms' orbitals, made orthogonal by Löwdin's method, and our own script averages over energy, so counts and shares are approximate.", "A shell's centre is the mean energy of the middle 80% of its filled states, over all its element's atoms, and its marks are the means around their 10% and 90% points. Its count includes its share of the bonds, so a formally empty shell has one too.", "Energies are from the Fermi level, and states are counted down to −12 eV, or −17 for Ba 5p. A shell may have gaps between its marks, so its centre is a mean and needn't be a level. Weight in a distant band can pull a mark far out, and the centre too.", "Densities of states are of both spins, and are converged to about 5%, except beside narrow peaks and in dips. Those at the Fermi level are averaged over about 0.1 eV, so beside a steep edge they take in its tail.", "The rest of the states lies in shells that aren't named, such as most elements' outer s, or in no orbital, as between the atoms. Most metals' empty p shells aren't projected on, so their neighbours' counts and shares take in part of that weight.", "The empty d shell of Ba is projected on for the shares, and not for the counts.", "The d shell of Ba is wide enough to take in part of the neighbours' states, so its weight at the Fermi level can be too high.", "These states are calculated without spin–orbit coupling, which would split Au 5d and Ba 5p."], "values": {"filled_shells": {"Ba 5p": {"electrons_per_atom": 6.0, "centre_eV": -14.35, "lower_mark_eV": -14.6, "upper_mark_eV": -14.2}, "Pd 4d": {"electrons_per_atom": 9.7, "centre_eV": -3.03, "lower_mark_eV": -3.2, "upper_mark_eV": -2.8}, "Au 5d": {"electrons_per_atom": 9.8, "centre_eV": -5.02, "lower_mark_eV": -5.1, "upper_mark_eV": -5.0}}, "states_at_the_fermi_level_per_eV_per_atom": 0.58, "mean_states_per_eV_per_atom_in_ranges_from_the_fermi_level": {"−1.5 to 0 eV": 0.47, "−0.3 to 0 eV": 0.42, "0 to 0.3 eV": 0.83, "0 to 1.5 eV": 1.38}, "shares_at_the_fermi_level_percent": {"Ba 5d": 67, "Pd 4d": 2, "the rest": 31}, "states_at_the_fermi_level_per_eV_per_atom_of_its_element": {"Ba 5d": 0.59, "Pd 4d": 0.032, "Au 5d": 0.013}}, "structure": {"cell": {"a": 7.943, "b": 13.759, "c": 15.242, "beta": 79.96}, "sites": [["Ba", "4i", 0.1964, 0, 0.3837], ["Ba", "4i", 0.3723, 0, 0.8845], ["Ba", "8j", 0.1286, 0.1666, 0.1134], ["Ba", "8j", 0.2102, 0.3288, 0.3836], ["Pd", "2a", 0, 0, 0], ["Pd", "4g", 0, 0.3341, 0], ["Pd", "4h", 0, 0.1667, 0.5], ["Au", "2d", 0, 0.5, 0.5]], "relaxed_in": "r²SCAN+rVV10", "starting_structure": "a calculated one from the Alexandria database"}, "ground_state": {"method": "r²SCAN+rVV10", "program": "our DFT code", "energy_above_hull_meV_per_atom": 5, "magnetic_order": "none"}, "notes_on_the_results": {"notes": ["Within 1.5 eV of the Fermi level the density of states, per eV and atom and averaged over about 0.1 eV, is highest (2.17) at +1.25 eV. Within 1.5 eV of the Fermi level it is lowest (0.12) at −1.40 eV."]}, "run_times": {"this_property": ["Our DFT code, r²SCAN+rVV10 single point with density of states, 2 runs (18 atoms, 108 k-points, 500-point k-mesh for the density of states): 2.7 to 3.2 min each on 16 vCPUs (AMD EPYC).", "Of these, the runs added for the analysis of the shells (methods run: r²SCAN+rVV10) used 52 vCPU-minutes.", "Of these, the runs added for the analysis of the Fermi level (methods run: r²SCAN+rVV10) used 43 vCPU-minutes.", "A calculation may also rest on runs that weren't added for it."]}}